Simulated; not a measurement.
{"formula": "CaSiP2", "space_group": "C2/c", "property": "effective masses", "method": {"name": "r²SCAN without spin–orbit coupling or phonons, as the bare bands' conductivity masses, averaged over each edge's carriers at 300 K", "program": "The DFT code and BoltzTraP2 26.3.1", "known_error": "In our tests against HSE06 with spin–orbit coupling, r²SCAN's mean masses were 8% off for the electrons of 12 semiconductors and 13% off for the holes of nine, which were mostly too light."}, "notes": ["A carrier's mass is the harmonic mean over directions.", "The distance to the next band is the least at one k-point, among the states within 0.1 eV of the edge.", "Coordinates of k are in the reciprocal axes of the conventional cell.", "The remaining notes are on the crystal's structure and ground state.", "The gap in r²SCAN is typically 20 to 30% too narrow, by our tests."], "caution": "The crystal's structure or ground state is in some doubt; see the notes after the results.", "values": {"electron_mass_mₑ": 0.45, "electron_masses_by_direction_mₑ": {"at 2° from a": 0.33, "along b": 0.38, "at 2° from the normal to the ab plane": 0.96}, "electron_density_of_states_mass_mₑ": 0.48, "effective_density_of_conduction_states_at_300_K_per_cm3": 8.3e+18, "conduction_bottom_at": "Γ", "distance_to_the_next_conduction_band_eV": 0.33, "hole_mass_mₑ": 2.3, "hole_masses_by_direction_mₑ": {"at 2° from the normal to the bc plane": 1.8, "along b": 1.9, "at 2° from c": 4.4}, "hole_density_of_states_mass_mₑ": 4.7, "effective_density_of_valence_states_at_300_K_per_cm3": 2.5e+20, "valence_top_at": "near k = (0.19, 0.17, −0.11)", "distance_to_the_next_valence_band_eV": 0.0}, "structure": {"cell": {"a": 10.233, "b": 10.121, "c": 13.455, "beta": 100.87}, "sites": [["Ca", "8f", 0.0125, 0.1683, 0.388], ["Ca", "8f", 0.2003, 0.4588, 0.1202], ["Si", "8f", 0.1025, 0.1869, 0.6555], ["Si", "8f", 0.1437, 0.4366, 0.843], ["P", "4e", 0, 0.4202, 0.25], ["P", "4e", 0, 0.9425, 0.25], ["P", "8f", 0.0267, 0.332, 0.9451], ["P", "8f", 0.189, 0.0446, 0.5565], ["P", "8f", 0.242, 0.1949, 0.2451]], "relaxed_in": "r²SCAN", "starting_structure": "a calculated one from the Alexandria database"}, "ground_state": {"method": "r²SCAN", "program": "dft", "energy_above_hull_meV_per_atom": 24, "magnetic_order": "none"}, "notes_on_the_results": {"notes": ["The remaining notes are on the crystal's structure and ground state.", "Another structure of this formula, one from the Materials Project in space group P4_12_12, lies 10 meV per atom below the crystal."]}, "run_times": {"this_property": ["r²SCAN single point with band energies, 6 runs (32 atoms, 16 k-points): from 15 s (bands at 23 k-points) to 59 s (bands at 320 k-points) on 16 vCPUs (AMD EPYC), summing to 4.8 min.", "r²SCAN single point with band energies (32 atoms, 16 k-points, bands at 1 k-point): 14 s on 4 vCPUs (Intel Xeon).", "BoltzTraP2, band interpolation and Boltzmann transport (32 atoms, 10 bands, 674 irreducible k-points): 13 s on 4 vCPUs (AMD EPYC).", "Together these used 78 vCPU-minutes."]}}